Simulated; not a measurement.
{"series": "Selective deposition: each precursor, with no inhibitor, on two surfaces. The first is bare Cu(111), and the second is chlorinated monoclinic HfO₂(-111), with 2.3 terminal Cl and 6.9 bridging Cl per nm²", "what_changes": "the precursor", "about": "These values are gathered from the members' own records, and the series may have further members that aren't given here. A pair of members is compared in the methods that have both. The methods disagree on it if two put it in opposite orders, each by more than any stated margin, and it's otherwise too close to tell if one is within that margin. Signs are counted likewise. A percentage is null where the mean size is within the margin. Agreement between methods doesn't show that they're right.", "quantities": [{"quantity": "the precursor's binding energy on the first clean surface less that on the second, in eV, which is negative where the first binds it more strongly", "methods_and_checks": ["Plane-wave PAW DFT, on periodic slabs. Learned potentials quenched any glass and proposed the poses and paths, and r²SCAN+rVV10 refined the lowest, so it gives the structures, bond lengths and charges. The other functionals' energies are single points on those structures, with hybrids only where the slab has a gap. A lower pose or path may exist, and only a few sorts of first reaction were searched. This method's transition states missed our check against measurements: r²SCAN+rVV10 put 18 of 19, mostly of small molecules on silicon and metals, lower against the gas than experiments do, and was off by 0.38 eV on average (76% of their mean size, or 3.7 decades in a rate at 250 °C), and rev-vdW-DF2 by 0.30 eV (59%). A second check judged r²SCAN+rVV10's mean errors by pass marks that we fixed beforehand. Its measurements are mostly of small molecules, and its desorptions mostly of weakly bound ones, near 200 K. The 55 free-energy barriers to desorption from metals were 22% off, mostly too high, which passes, but is no better than guessing one value for all (rev-vdW-DF2 was 30% off, mostly too low, and misses). Without Au and Ag r²SCAN+rVV10's error is 32%, which would miss. The 31 on bare oxides and graphite were 18% off, which passes (rev-vdW-DF2 was 29% off, and misses). The 20 prefactors of desorption were 1.5 decades off, mostly too high, which only just passes, but is no better than guessing one value for all. The 16 free-energy barriers to a first reaction on metals were 26% off, mostly too low, which misses (rev-vdW-DF2 was 26% off, mostly too low, and misses). The 14 free-energy barriers to a layer's decomposition on metals were 51% off, mostly too high, which misses, and is no better than guessing one value for all (rev-vdW-DF2 was 50% off, and misses). The worst was four times too high, in a perfect layer that left its fragments no free site, and 3 more layers gave no value. The 10 chances that a precursor reacts at a collision were 4.2 decades off, too high in 8, which misses, and is no better than guessing one value for all (rev-vdW-DF2 was 4.0 decades off, too high in 8, and misses). About half of those references are our estimates from the dose that saturates a face, whereas the calculation is for its best site. The 12 chances that H₂ or CH₄ reacts at a collision with a metal were 1.6 decades off, too high in 12, which passes (rev-vdW-DF2 was 1.0 decades off, too high in 10, and passes). The 43 full layers' densities were 27% off, which misses. On metals the outcome was right for 42 of 43 molecules that react on heating, and 18 of 27 that leave whole, which misses. Another 5 of its slowest cases hadn't ended. No rate was checked for a precursor of Mo, Ru or Hf, on a native oxide, or for any precursor on a layer. These are calculated steps on ideal slabs, and no forecast of whether or where a film grows, even where the methods agree. A rule that we built on such steps called 22 of 50 published cases of selective deposition rightly (44%), where always saying “no selectivity” gets 25."], "members": [{"member": "Hf(MeCp)₂Me(OMe) [methoxo(methyl)bis(methylcyclopentadienyl)hafnium]", "r²SCAN+rVV10": -0.43, "rev-vdW-DF2": -0.2, "optB88-vdW": -0.13}, {"member": "Hf(NEtMe)₄ [tetrakis(ethylmethylamido)hafnium]", "r²SCAN+rVV10": -1.11, "rev-vdW-DF2": -0.6, "optB88-vdW": -0.49}, {"member": "Hf(OtBu)₄ [tetrakis(tert-butoxo)hafnium]", "r²SCAN+rVV10": -0.65, "rev-vdW-DF2": 0.0, "optB88-vdW": 0.0}, {"member": "HfCl₄ [hafnium tetrachloride]", "r²SCAN+rVV10": -0.69, "rev-vdW-DF2": -0.28, "optB88-vdW": -0.17}, {"member": "HfCp(NMe₂)₃ [(cyclopentadienyl)tris(dimethylamido)hafnium]", "note": "Its binding on Cu(111) has these doubts. The bound molecule comes within 2.3 Å of its periodic image, so its energy includes that contact.", "r²SCAN+rVV10": -0.62, "rev-vdW-DF2": -0.14, "optB88-vdW": -0.06}], "agreement": {"margin": 0.05, "all methods": {"on_each_member's_sign": {"agree": 4, "disagree": 0, "too_close_to_tell": 1}, "on_each_pair's_order": {"agree": 5, "disagree": 2, "too_close_to_tell": 3}}, "rev-vdW-DF2 against r²SCAN+rVV10": {"on_each_member's_sign": {"agree": 4, "disagree": 0, "too_close_to_tell": 1}, "on_each_pair's_order": {"agree": 6, "disagree": 2, "too_close_to_tell": 2}, "mean_difference": 0.456, "mean_absolute_difference_as_percent_of_the_mean_size": 65.1, "mean_absolute_difference_in_changes_between_members_as_percent_of_their_mean_size": 65.7}, "optB88-vdW against r²SCAN+rVV10": {"on_each_member's_sign": {"agree": 4, "disagree": 0, "too_close_to_tell": 1}, "on_each_pair's_order": {"agree": 5, "disagree": 2, "too_close_to_tell": 3}, "mean_difference": 0.53, "mean_absolute_difference_as_percent_of_the_mean_size": 75.7, "mean_absolute_difference_in_changes_between_members_as_percent_of_their_mean_size": 55.9}}}]}